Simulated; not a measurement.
{"formula": "Pr3UO6Cl3", "space_group": "P6_3/m", "property": "pair of antisites", "of": {"defect": "Pr and U on each other's sites", "charge": 0}, "method": {"name": "r²SCAN supercell, relaxed in a fixed cell", "program": "our DFT code", "known_error": "It wasn't checked against measurement; in our tests larger cells changed it by up to 0.52 eV, and may change it by more where the two atoms aren't neighbours or leave their sites."}, "notes": ["Two nearby atoms of unlike elements, from among Pr and U, were exchanged in a supercell of 78 atoms that repeats every 11.0 Å, and all atoms were relaxed in the fixed cell.", "Only the neutral defect was calculated, though in a crystal with a gap a charged one may cost less.", "The values leave out spin–orbit coupling.", "The remaining notes are on the crystal's structure and ground state.", "Pr is calculated as trivalent, with its 4f electrons held in the core, so their moment and levels are left out. Its PAW file is pslibrary's, regenerated with an added f projector that was set by agreement with VASP.", "Pr's filled 4f level can really lie above the anions' bands, and narrow the gap greatly.", "Where empty 5f levels set the gap, that in r²SCAN can be far narrower than a hybrid functional's, and we haven't tested it against measurement.", "With spin–orbit coupling a gap in r²SCAN is usually too narrow, so it needn't be nearer the real one than the gap without.", "The ground state's values with spin–orbit coupling are our DFT code's without it, plus the changes that VASP finds in r²SCAN, since our DFT code can't add it with our PAW files that hold 4f electrons in the core."], "caution": "Some of these results are doubtful; see the notes after them.", "structure": {"cell": {"a": 9.475, "c": 5.587}, "sites": [["Pr", "6h", 0.4042, 0.0908, 0.25], ["U", "2c", "1/3", "2/3", 0.25], ["O", "12i", 0.1521, 0.517, 0.0074], ["Cl", "6h", 0.0581, 0.8099, 0.25]], "relaxed_in": "r²SCAN", "starting_structure": "a calculated one from the Materials Project"}, "values": {"energy_to_exchange_two_nearby_atoms_eV": 4.07}, "ground_state": {"method": "r²SCAN", "program": "our DFT code", "energy_above_hull_meV_per_atom": 0, "magnetic_order_without_4f_moments": "none"}, "notes_on_the_results": {"notes": ["Those differ slightly, which adds to the error of any difference between the runs, and can by itself fail a check.", "The cheapest pair is Pr–U (3.68 Å), whose exchange takes 4.07 eV.", "The mean distance to the atoms that were nearest to each site goes from 2.55 to 2.29 Å with U on Pr's site (6 O, which end at 1.89 to 3.42 Å) and from 2.09 to 2.35 Å with Pr on U's site (6 O, which end at 2.26 to 2.49 Å). Those atoms are each site's nearest before the swap, and needn't be so afterwards. The distances that shorten by 0.4 Å or more, to under 3.6 Å, are 1 O–U from 2.68 to 1.89 Å, 1 O–U from 2.53 to 2.02 Å, 1 Cl–U from 3.49 to 3.05 Å, 1 O–O from 3.98 to 2.93 Å and 1 O–O from 3.91 to 3.38 Å. One O atom moves by 1.2 Å.", "The crystal's gap in r²SCAN is 1.72 eV, and the swap leaves 4.0 empty states in it, about 1.3 eV above the valence band. Further empty levels lie down to about 0.1 eV under the conduction band.", "A learned potential (PET-OMat) gave DFT its first guesses, and found no other low minimum by pushing the atoms around this pair, leaving aside any in which it goes back. Also relaxed: Pr–U (3.73 Å), 0.35 eV higher.", "The remaining notes are on the crystal's structure and ground state.", "The ground state's band edges weren't searched for again with spin–orbit coupling, so its gap with that may be too wide."]}, "run_times": {"this_property": ["The learned potential PET-OMat, relaxations of a supercell with an antisite pair (78 atoms, 2 defect positions): 61 s on 16 vCPUs (AMD EPYC).", "Our DFT code, r²SCAN relaxation in a fixed cell, 5 runs (78 atoms, 2×2×2 k-mesh): from 40 s (2 steps) to 1.7 min (6 steps) on 16 vCPUs (Intel Xeon), summing to 6.3 min.", "Our DFT code, r²SCAN single point, 5 runs (78 atoms): from 72 s (2×2×2 k-mesh, spin-polarised) to 2.1 min (3×3×3 k-mesh) on 16 vCPUs (Intel Xeon), summing to 8.2 min.", "Our DFT code, r²SCAN single point, 2 runs (26 atoms): 22 s (24 k-points) and 35 s (81 k-points) on 4 vCPUs (Intel Xeon).", "Our DFT code, r²SCAN single point, 2 runs (78 atoms, 2×2×2 k-mesh, spin-polarised): 12 to 16 min each on 32 vCPUs (Intel Xeon).", "Together these used 19 vCPU-hours.", "Its runs, timed or not, include those on the perfect crystal."]}}